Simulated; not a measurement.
{"formula": "La4SnBi2", "space_group": "I-42d", "property": "Bader charges", "method": {"name": "r²SCAN+rVV10, with Bader's analysis of the density", "program": "our DFT code", "known_error": "In our tests on over 100 crystals, our DFT code's and VASP's mean charges of an element differed by 0.01 e in the median, and by about 0.3 e at most, in perchlorates, where our DFT code's match a calculation with all the electrons."}, "notes": ["A Bader charge is not an oxidation state: in a salt it's usually smaller, and in an alloy it also counts how the atoms share the space.", "Our own script averages the atoms' charges, and gives any maximum of the density on a bond between two like atoms of a non-metal or metalloid to those atoms.", "Electrons between the atoms, as in an electride, count as an atom's unless the density has a maximum there.", "The values leave out spin–orbit coupling."], "caution": "The crystal's structure or ground state is in some doubt; see the notes after the results.", "structure": {"cell": {"a": 9.815, "c": 9.87}, "sites": [["La", "16e", 0.069, 0.1826, 0.3006], ["Sn", "4a", 0, 0, 0], ["Bi", "8d", 0.3783, 0.25, 0.125]], "relaxed_in": "r²SCAN+rVV10", "starting_structure": "a calculated one from the Materials Project"}, "values": {"mean_charges_e": {"La": 1.3, "Sn": -1.89, "Bi": -1.66}, "mean_basin_volumes_Å3": {"La": 26.5, "Sn": 43.3, "Bi": 44.1}}, "ground_state": {"method": "r²SCAN+rVV10", "program": "our DFT code", "energy_above_hull_meV_per_atom": 7, "magnetic_order": "ferromagnetic"}, "notes_on_the_results": {"notes": ["The remaining notes are on the crystal's structure and ground state.", "DFT often gives a metal weak moments that the real one lacks, so this one's may not be real."]}, "run_times": {"this_property": ["Our DFT code, r²SCAN+rVV10 single point with Bader charges (14 atoms, 192 k-points, spin-polarised): 94 s on 16 vCPUs (AMD EPYC)."]}}